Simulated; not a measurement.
{"formula": "ZrCoAs", "space_group": "Pnma", "property": "a calculation that gave no result", "of": {"calculation": "a search for hops in a learned potential", "settings": {"ion": "As", "by": "vacancy"}}, "method": {"name": "a search for hops in a learned potential, for the crystal as relaxed in r²SCAN", "program": "UPET 0.3.1, and the DFT code"}, "notes": ["The remaining notes are on the crystal's structure and ground state.", "r²SCAN puts the magnetic metals Cr, Fe and Co too low in energy beside many of their compounds, so one that has been made can seem unstable, most of all where that element is among its competing phases."], "caution": "The crystal's structure or ground state is in some doubt; see the notes after the results.", "structure": {"cell": {"a": 6.517, "b": 3.842, "c": 7.223}, "sites": [["Zr", "4c", 0.0158, 0.25, 0.1891], ["Co", "4c", 0.137, 0.25, 0.5628], ["As", "4c", 0.271, 0.25, 0.888]], "relaxed_in": "r²SCAN", "starting_structure": "a calculated one from the Materials Cloud three-dimensional crystals database, as copied in the data set Massive Atomic Diversity"}, "ground_state": {"method": "r²SCAN", "program": "dft", "energy_above_hull_meV_per_atom": 35, "magnetic_order": "antiferromagnetic", "kind_of_order_is_decided_in_this_method": false}, "notes_on_the_results": {"notes": ["No barrier is given for As by vacancies, since the lowest path that was found between As's own sites needs a hop of 3.90 Å, while Co's lie 2.38 Å from them, so that a cycle of jumps through those, which isn't tried, may be lower. So DFT had no sound path to calculate. The search ran in the learned potential PET-OMat, in a supercell of 48 atoms that repeats every 9.7 Å, with the crystal's lattice held. The vacancy and its saddles were then relaxed again in a cell of 288 atoms (16.8 Å), whose energies are given. Energies are counted from the vacancy's lowest form. The lowest hops are one of 3.90 Å along ⟨221⟩, with its saddle at 4.16 eV; one of 3.82 Å along ⟨201⟩, at 4.25 eV; one of 4.10 Å, at 5.00 eV. Of 6 candidate hops, 3 were followed to a saddle. The search dropped 3 of the 6 beforehand, for lying over about 5 eV halfway or for sliding to another resting place. As the potential relaxes them, without DFT, the hops that it followed to a saddle cross the crystal along b at 4.16 eV, which fails a check and may be far off. That figure doesn't count as a value. Every barrier, place, length and energy here, but the perfect crystal's, comes from structures that the learned potential relaxed and DFT didn't. Within one search, any second potential only recalculates the energies, with no atom moved, and its figures aren't given here.", "The remaining notes are on the crystal's structure and ground state.", "The crystal lies 35 meV per atom above another structure of this formula, one built by analogy with a form of ZrIrAs, in space group F-43m.", "The magnetic order is undecided, since the lowest states are too close to rank with confidence. DFT often gives a metal weak moments that the real one lacks, so this one's may not be real.", "The ground state's bands, in r²SCAN, touch or overlap only slightly, and that functional can close a real gap."]}, "run_times": {"this_calculation": ["The learned potential PET-OMat, relaxations and nudged elastic bands for a vacancy's hops, then single points of the smaller cell in MACE-MPA-0 (47 atoms, at least 3 paths, minima and saddles relaxed again with 287 atoms): 3.0 min on 16 vCPUs (AMD EPYC)."]}}